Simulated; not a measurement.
{"what": "The passage of one Ti atom through monolayer 1H-MoS₂ with Nb in place of one Mo.", "series": ["Metals through monolayer 1H-MoS₂ with Nb in place of one Mo (the metal changes)", "Ti through openings in monolayer 1H-MoS₂ (the opening changes)"], "method": "Plane-wave PAW DFT in our DFT code, with a smooth cutoff about 450 eV, Gaussian smearing of 0.01 eV, a dipole correction and a search for lower electronic states at each minimum and top. Structures, and every value that names no other method, are from r²SCAN+rVV10 on Γ alone, at its own lattice constant. The values of HSE06+rVV10, rev-vdW-DF2, RPBE are single points at those structures, and not their own minima or saddles. HSE06's rVV10 has our DFT code's own fitted damping. RPBE has no dispersion. Each value under energies includes the change that r²SCAN+rVV10 gave on a Γ-centred 3×3 k-mesh. The periodic cell is neutral, with one guest, and the sheet free-standing, with no substrate, metal film or field. Energies are static, with no zero-point or thermal terms, and with collinear spin and no spin–orbit coupling.", "search": "The learned potential PET-MAD-S 1.6 proposed the structures: it dropped the atom on up to ten spots of each face (or of one, where they're alike) and put it at 16 random places in the sheet, all within 2.4 Å of the defect's middle, and relaxed 11 ways through, of which 3 had their minima relaxed in DFT. The minima and tops given here were then relaxed in r²SCAN+rVV10, with every atom free and the cell fixed, the tops by a climbing elastic band. The atom was also dropped into the widest channel in r²SCAN+rVV10 itself. The path is the lowest over all those hops, which may be joined through copies by symmetry. Hops that looked far lower than the highest weren't climbed. No path was tried on which the atom stays behind in place of one of the sheet's, so a lower route may exist. The landings and the path were chosen on the coarser k-mesh. In choosing the deepest minimum, one more within 0.15 eV of the lowest was also compared on the finer one.", "lab_check": "The barriers are unchecked, as we found no measured one for a metal's passage through a known opening. Against related measurements, mostly on supported sheets or bulk crystals, r²SCAN+rVV10 missed two of our marks. Taking a top under the free atom's energy plus 0.3 eV as passable, it gave 4 of 5 reported outcomes (3 of them inferred with DFT's help), but not the only one that was blocked, Au at bilayer silica. For K on graphene it gave a binding 46% (0.46 eV) stronger, and a height just over 7% lower, than those on graphite, against marks of 25% and 7%. It met our marks on 6 bond lengths in graphene's holes (1.2% off on average; 4 are EXAFS fits of N-doped carbon powders) and on adatoms' sites and magnetism (5 of 6 right, but not Co's site).", "known_errors": "The search can miss a lower path or minimum. A second one, with other random starts and twice the effort, moved 5 of 58 random cases' barriers by over 0.1 eV: one down by 0.4 eV (53%), and four up by 8 to 14%. Another learned potential led DFT to a barrier over 0.1 eV lower in 2 of 27 (by 4 to 5%), and to such a deeper minimum in 1 of 28 (by 7% of its binding). Cells about twice as large moved 10 barriers by 0.05 eV on average (1.5% of their mean, but 45% of the smallest), and their binding energies by up to 7%, though the cases that depend most on the k-mesh weren't among them. In 4 cases VASP, on the same structures, differed by up to 0.02 eV in the barrier (at most 8%) and up to 0.13 eV in the binding energy (29% of that one).", "definitions": "A minimum counts if the guest has pulled none of the sheet's atoms from its place and lies within 3.2 Å of the defect's axis, or else only where no other was found. A landing is the lowest such one that an atom dropped from that side relaxed into, which can lie within the sheet, or at which the proposed paths stopped at over 2.1 Å from the middle on that side, if the way from there has the same top. A barrier is the path's top over that landing, so it leaves out the energy to get away again afterwards. The binding energy is the free atom's and the empty sheet's, less that of the deepest minimum that counts, which needn't lie on the path. A height is over the sheet's middle plane, as that lies about the atom. The solid metal is hcp Ti.", "empty_sheet": {"cell": "Mo26S54Nb1", "unstrained_lattice_constant_A": 3.172, "faces_are_alike": true, "widest_straight_channel_radius_to_the_nuclei_A": 1.82, "cell_moment_muB": {"r²SCAN+rVV10": 1.0, "HSE06+rVV10": 1.0, "rev-vdW-DF2": 1.0, "RPBE": 1.0}, "highest_filled_and_lowest_empty_level_from_the_upper_vacuum_eV": {"r²SCAN+rVV10": [-6.12, -5.98], "HSE06+rVV10": [-6.37, -6.03]}, "about": "This is the lowest form that was found from starts near the plain cut. One whose atoms have hopped to other sites could be lower.", "largest_move_as_the_opening_relaxed_A": 0.05}, "free_atom_moment_muB": {"r²SCAN+rVV10": 4.0, "HSE06+rVV10": 2.0, "rev-vdW-DF2": 3.47, "RPBE": 3.67}, "outcome": "In r²SCAN+rVV10 the cell's moment is 3 μB at the upper landing and 1 at the top, so the barrier assumes that the spin changes freely on the way.", "energies": {"barrier_from_above_eV": {"r²SCAN+rVV10": 3.4, "HSE06+rVV10": 3.19, "rev-vdW-DF2": 3.05, "RPBE": 3.4}, "binding_energy_eV": {"r²SCAN+rVV10": 4.09, "HSE06+rVV10": 4.08, "rev-vdW-DF2": 4.19, "RPBE": 3.64}, "top_over_the_free_atom_eV": {"r²SCAN+rVV10": -0.69, "HSE06+rVV10": -0.89, "rev-vdW-DF2": -1.14, "RPBE": -0.24}, "deepest_minimum_over_the_solid_metal_eV": {"r²SCAN+rVV10": 0.79}, "top_over_the_solid_metal_eV": {"r²SCAN+rVV10": 4.18}, "deepest_minimum_over_an_adatom_on_the_perfect_sheet_eV": {"r²SCAN+rVV10": -1.65, "HSE06+rVV10": -1.86, "rev-vdW-DF2": -1.47, "RPBE": -1.56}, "top_over_an_adatom_on_the_perfect_sheet_eV": {"r²SCAN+rVV10": 1.75, "HSE06+rVV10": 1.33, "rev-vdW-DF2": 1.58, "RPBE": 1.84}}, "agreement": {"barrier_from_above": "The 4 functionals span 0.35 eV (10% of r²SCAN+rVV10's value), and agree on the sign.", "binding_energy": "The 4 functionals span 0.55 eV (13% of r²SCAN+rVV10's value), and agree on the sign.", "top_over_the_free_atom": "The 4 functionals span 0.90 eV (130% of r²SCAN+rVV10's value), and agree on the sign."}, "rates": {"about": "log₁₀ of the passages a second of an atom at the upper landing, by Arrhenius's law with an assumed, and not calculated, attempt frequency of 10¹³ per second. It leaves out getting away on the far side, and the atom's leaving by easier ways.", "at_100_C": {"r²SCAN+rVV10": -32.9, "HSE06+rVV10": -30.1, "rev-vdW-DF2": -28.2, "RPBE": -32.9, "spread_in_decades": 4.7}, "at_400_C": {"r²SCAN+rVV10": -12.5, "HSE06+rVV10": -10.9, "rev-vdW-DF2": -9.8, "RPBE": -12.5, "spread_in_decades": 2.6}}, "landing_from_above": {"height_A": 3.04, "nearest_neighbours_A": {"S": [2.41, 2.41, 2.41], "Nb": [3.04]}, "guest_hirshfeld_moment_muB": 2.14, "guest_bader_charge_e": 1.18, "largest_move_of_a_sheet_atom_A": 0.07, "cell_moment_muB": {"r²SCAN+rVV10": 3.0, "HSE06+rVV10": 3.0, "rev-vdW-DF2": 3.0, "RPBE": 3.0}, "highest_filled_and_lowest_empty_level_from_the_upper_vacuum_eV": {"r²SCAN+rVV10": [-4.21, -3.78], "HSE06+rVV10": [-4.52, -3.66]}}, "top_of_the_path": {"height_A": 0.51, "nearest_neighbours_A": {"S": [2.19, 2.28, 2.53, 2.58], "Mo": [2.41, 2.76, 3.31], "Nb": [2.81]}, "guest_hirshfeld_moment_muB": 0.34, "guest_bader_charge_e": 1.46, "sheet_bonds_opened": ["Mo–Nb from 3.20 to 4.77 Å", "Mo–S from 2.40 to 4.49 Å", "Mo–S from 2.40 to 3.68 Å"], "sheet_bonds_made": ["Mo–S from 3.96 to 2.51 Å", "Mo–S from 3.96 to 2.50 Å"], "largest_move_of_a_sheet_atom_A": 1.56, "cell_moment_muB": {"r²SCAN+rVV10": 1.0, "HSE06+rVV10": 1.0, "rev-vdW-DF2": 1.0, "RPBE": 1.0}, "highest_filled_and_lowest_empty_level_from_the_upper_vacuum_eV": {"r²SCAN+rVV10": [-5.76, -5.24], "HSE06+rVV10": [-6.05, -5.05]}, "energy_of_bending_the_sheet_alone_eV": 6.89}, "path": {"about": "From above to below, in r²SCAN+rVV10, without the finer mesh. Energies count from the landing from above, and the images' include the smearing's entropy.", "steps": [{"minimum_eV": 0.0, "height_A": 3.04, "nearest_neighbours_A": {"S": [2.41, 2.41, 2.41], "Nb": [3.04]}}, {"hop": "not climbed, as it looked far lower than the highest"}, {"minimum_eV": 0.21, "height_A": 2.65, "nearest_neighbours_A": {"S": [2.25, 2.28, 2.28], "Mo": [3.22, 3.22], "Nb": [3.24]}}, {"hop": "not climbed, as it looked far lower than the highest"}, {"minimum_eV": 0.12, "height_A": 3.02, "nearest_neighbours_A": {"S": [2.35, 2.36, 2.42], "Mo": [3.04]}}, {"hop": "climbed", "top_eV": 3.34, "images_height_A": [3.02, 2.89, 2.47, 1.85, 1.29, 1.25, 1.02, 0.51, -0.0], "images_eV": [0.12, 0.44, 0.66, 1.66, 2.3, 2.13, 2.84, 3.34, 3.18], "images_cell_moment_muB": [3.0, 3.0, 1.0, 1.0, 1.0, 1.0, 1.0, 1.0, 1.0], "its_dips_relaxed": [{"minimum_eV": 2.13, "height_A": 1.25, "nearest_neighbours_A": {"S": [2.21, 2.29, 2.38, 2.45], "Mo": [2.47, 2.84], "Nb": [3.1]}}]}, {"minimum_eV": 3.18, "height_A": -0.0, "nearest_neighbours_A": {"S": [2.24, 2.24, 2.81, 2.81, 2.82, 2.82], "Mo": [2.32, 2.76, 3.29, 3.3], "Nb": [2.77]}}, {"hop": "a copy of another by symmetry", "top_eV": 3.34, "images_height_A": [0.0, -0.51, -1.02, -1.25, -1.29, -1.85, -2.47, -2.89, -3.02], "images_eV": [3.18, 3.34, 2.84, 2.13, 2.3, 1.66, 0.66, 0.44, 0.12], "images_cell_moment_muB": [1.0, 1.0, 1.0, 1.0, 1.0, 1.0, 1.0, 3.0, 3.0], "its_dips_relaxed": [{"minimum_eV": 2.13, "height_A": -1.25, "nearest_neighbours_A": {"S": [2.21, 2.29, 2.38, 2.45], "Mo": [2.47, 2.84], "Nb": [3.1]}}]}, {"minimum_eV": 0.12, "height_A": -3.02, "nearest_neighbours_A": {"S": [2.35, 2.36, 2.42], "Mo": [3.04]}}, {"hop": "not climbed, as it looked far lower than the highest"}, {"minimum_eV": 0.21, "height_A": -2.65, "nearest_neighbours_A": {"S": [2.25, 2.28, 2.28], "Mo": [3.22, 3.22], "Nb": [3.24]}}, {"hop": "not climbed, as it looked far lower than the highest"}, {"minimum_eV": 0.0, "height_A": -3.04, "nearest_neighbours_A": {"S": [2.41, 2.41, 2.41], "Nb": [3.04]}}], "crosses_this_far_from_the_axis_A": 2.6, "higher_paths_tops_eV": [3.66, 4.09]}, "structures": {"about": "Cartesian positions in Å, from r²SCAN+rVV10, of the guest and of 24 of the sheet's atoms about its way.", "cell": [[14.276, 8.242, 0.0], [-14.276, 8.242, 0.0], [0.0, 0.0, 17.0]], "empty": ["Mo 3.20 -0.01 0.00", "S -3.17 1.83 1.55", "S -3.17 1.83 -1.55", "Nb 0.00 0.00 0.00", "S 1.63 -0.94 1.56", "S 1.63 -0.94 -1.56", "Mo -1.59 2.78 0.00", "S 0.00 1.88 1.56", "S 0.00 1.88 -1.56", "Mo 1.59 2.78 0.00", "Mo 0.00 -5.49 0.00", "Mo -1.61 -2.77 0.00", "S 0.00 -3.66 1.55", "S 0.00 -3.66 -1.55", "Mo 1.61 -2.77 0.00", "S 3.19 -3.68 1.55", "Mo -4.78 -2.76 0.00", "S -3.19 -3.68 1.55", "S -3.19 -3.68 -1.55", "S -4.78 -0.92 1.55", "S -4.78 -0.92 -1.55", "Mo -3.20 -0.01 0.00", "S -1.63 -0.94 1.56", "S -1.63 -0.94 -1.56"], "landing_from_above": ["Ti 0.00 0.00 3.07", "Mo 3.20 0.02 0.01", "S -3.19 1.84 1.57", "S -3.18 1.84 -1.55", "Nb 0.00 0.00 0.03", "S 1.67 -0.96 1.62", "S 1.61 -0.93 -1.55", "Mo -1.61 2.76 0.01", "S 0.00 1.92 1.62", "S 0.00 1.86 -1.55", "Mo 1.62 2.76 0.01", "Mo 0.00 -5.50 0.00", "Mo -1.59 -2.78 0.01", "S 0.00 -3.68 1.57", "S 0.00 -3.67 -1.55", "Mo 1.59 -2.78 0.01", "S 3.19 -3.69 1.55", "Mo -4.76 -2.75 0.00", "S -3.19 -3.69 1.55", "S -3.18 -3.67 -1.56", "S -4.79 -0.92 1.55", "S -4.77 -0.92 -1.56", "Mo -3.20 0.02 0.01", "S -1.67 -0.96 1.62", "S -1.61 -0.93 -1.55"], "top_of_the_path": ["Ti -1.64 -2.04 0.59", "Mo 3.19 0.01 0.03", "S -3.22 2.02 1.64", "S -3.17 1.89 -1.49", "Nb 0.07 0.14 0.15", "S 1.68 -0.93 1.64", "S 1.58 -0.87 -1.51", "Mo -1.60 2.84 0.06", "S 0.03 2.04 1.67", "S -0.01 1.92 -1.51", "Mo 1.58 2.83 0.03", "Mo 0.42 -5.68 -0.10", "Mo -1.57 -4.32 -0.18", "S 0.08 -3.73 1.51", "S 0.19 -3.78 -1.67", "Mo 1.65 -2.72 0.00", "S 3.22 -3.68 1.54", "Mo -4.83 -2.70 0.01", "S -3.27 -3.74 1.51", "S -3.35 -3.73 -1.64", "S -4.83 -0.90 1.62", "S -4.73 -0.84 -1.48", "Mo -3.25 0.15 0.15", "S -1.63 -0.43 2.07", "S -1.62 -0.83 -1.34"]}, "run_times": ["relaxation with r²SCAN+rVV10 in our DFT code (3 atoms): 6 s on 8 vCPUs (AMD EPYC).", "starting structures, relaxed by the learned potential PET-MAD-S 1.6 (81 atoms): 45 s on 4 vCPUs (AMD EPYC).", "r²SCAN+rVV10 relaxations in our DFT code, with searches for lower electronic states, 16 runs (81 to 82 atoms): 160 to 1,517 s each on 16 vCPUs (AMD EPYC, Intel Xeon).", "a search for resting places and paths, by the learned potential PET-MAD-S 1.6 (82 atoms): 2,155 s on 8 vCPUs (AMD EPYC).", "r²SCAN+rVV10 climbing elastic band in our DFT code, with a search for lower electronic states at its top, 5 runs (82 atoms): 1,763 to 4,899 s each on 16 vCPUs (AMD EPYC, Intel Xeon).", "single points in our DFT code, with searches for lower electronic states, by r²SCAN+rVV10, rev-vdW-DF2, RPBE, 5 runs (1 to 82 atoms): 426 to 3,214 s each on 16 vCPUs (AMD EPYC, Intel Xeon).", "HSE06+rVV10 single point in our DFT code, started from r²SCAN+rVV10's, with searches for lower electronic states, 2 runs (82 atoms): 528 to 2,026 s each on 16 vCPUs (AMD EPYC, Intel Xeon).", "single points in our DFT code, with searches for lower electronic states, by r²SCAN+rVV10 (81 atoms): 238 s on 16 vCPUs (AMD EPYC).", "HSE06+rVV10 single point in our DFT code, started from r²SCAN+rVV10's, with searches for lower electronic states (1 atoms): 15 s on one H100.", "r²SCAN+rVV10 single points of the free atom in our DFT code, from 2 starts of its spin, with searches for lower electronic states (1 atoms): 104 s on 8 vCPUs (AMD EPYC).", "rev-vdW-DF2 single points of the free atom in our DFT code, from 2 starts of its spin, with searches for lower electronic states (1 atoms): 72 s on 8 vCPUs (AMD EPYC).", "RPBE single points of the free atom in our DFT code, from 2 starts of its spin, with searches for lower electronic states (1 atoms): 42 s on 8 vCPUs (AMD EPYC).", "HSE06+rVV10 single points of the free atom in our DFT code, from 2 starts of its spin, with searches for lower electronic states (1 atoms): 213 s on 8 vCPUs (AMD EPYC).", "HSE06+rVV10 single point in our DFT code, started from r²SCAN+rVV10's, with searches for lower electronic states (81 atoms): 78 s on one H200.", "r²SCAN+rVV10 relaxation of the solid metal in our DFT code (2 atoms): 10 s on 8 vCPUs (AMD EPYC)."]}